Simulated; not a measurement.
{"formula": "Sc4Ga3Sn", "space_group": "Imm2", "property": "Mössbauer parameters", "of": {"nucleus": "119Sn"}, "method": {"name": "r²SCAN", "program": "dft", "known_error": "In our tests its isomer shifts missed 27 measured ones by 0.12 mm/s on average, and its splittings were typically a quarter off, and too large for tin(II)."}, "notes": ["The parameters are for atoms at rest. Velocities are for the γ ray of 23.87 keV. The splitting has the sign of eQVzz, for the excited level's tabulated quadrupole moment Q of −132 mb (Stone, IAEA, INDC(NDS)-0833, 2021).", "The isomer shift is against CaSnO₃ or SnO₂, from the density at the nucleus by a straight line that is fitted to the measured shifts of 27 sites. How well it ranks similar crystals hasn't been tested.", "Spin–orbit coupling is left out, which can move the gradients at and beside Sn. In our tests it moved some heavy elements' by next to nothing, and Bi's in Bi₂Se₃ by over half."], "values": {"sites": {"Sn": {"isomer_shift_mm_per_s": 1.79, "quadrupole_splitting_mm_per_s": 0.71, "Vzz_1e21_V_per_m2": -8.54, "asymmetry": 0.04, "Vzz_axis": "along a"}}}, "structure": {"cell": {"a": 4.021, "b": 4.037, "c": 20.592}, "sites": [["Sc", "2a", 0, 0, 0], ["Sc", "2a", 0, 0, 0.3907], ["Sc", "2b", 0, 0.5, 0.1451], ["Sc", "2b", 0, 0.5, 0.759], ["Ga", "2a", 0, 0, 0.5262], ["Ga", "2a", 0, 0, 0.8627], ["Ga", "2b", 0, 0.5, 0.2836], ["Sn", "2b", 0, 0.5, 0.6149]], "relaxed_in": "r²SCAN", "starting_structure": "a calculated one, made by putting other elements into a structure from the Materials Project or the Crystallography Open Database and relaxing it with the learned potential PET-OMat"}, "ground_state": {"method": "r²SCAN", "program": "dft", "energy_above_hull_meV_per_atom": 28, "magnetic_order": "none"}, "notes_on_the_results": {"notes": ["By Löwdin's projections, Sn's valence shell holds 1.31 s and 3.24 p electrons, of which the p orbital along the axis of Vzz holds 1.18 electrons, and the two across it 1.03 each on average. These counts move charge from anions to cations, so they compare only between sites with like neighbours, and to about 0.03 electron. In our tests an imbalance of under 0.2 electron followed the gradient poorly. In a few test crystals an s electron was worth about +3.6 mm/s of shift, and a p electron −0.4."]}, "run_times": {"this_property": ["r²SCAN single point with electric field gradients, 2 runs (8 atoms): 22 s (1,152 k-points) and 42 s (2,240 k-points) on 16 vCPUs (AMD EPYC).", "r²SCAN single point (8 atoms, 560 k-points): 48 s on 4 vCPUs (AMD EPYC).", "Together these used 20 vCPU-minutes."]}}